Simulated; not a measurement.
{"formula": "Ca2YAl", "space_group": "P4mm", "property": "optical response and colour of a metal", "method": {"name": "r²SCAN", "program": "dft", "known_error": "In our tests on 21 metals, its reflectance near 633 nm missed the measured one by 4 percentage points in the median, but by 19 to 28 in copper, TiN and AuAl₂, and in an earlier test by 38 in VN."}, "notes": ["The spectrum is that of independent particles, without local fields or spin–orbit coupling. The free electrons' damping isn't calculated, but taken as 0.1 eV. The transitions between bands are smeared by 0.1 eV, and their lifetimes, which would smooth peaks and dips, are left out.", "A reflectance is a flat surface's at normal incidence, and the colour is that of its mirror reflection in daylight. They and ε are means over polarisations. The film is free-standing and has that mean ε, and the sunlight is AM1.5G. The sphere is far smaller than the wavelength, and a value for a range is a mean over photon energy.", "The lowest plasmon is taken as the first energy at which ε₁ rises through zero with an ε₂ under 2, or under 5 if that zero is sharp. The strongest peak of energy loss can lie far higher. Over 8 eV ε₁ often grazes zero, so the plasmon can be many eV wide, and another zero could have counted. Its energy hasn't been tested against measurement."], "structure": {"cell": {"a": 3.652, "c": 9.67}, "sites": [["Ca", "1a", 0, 0, 0], ["Ca", "1b", 0.5, 0.5, 0.3236], ["Y", "1a", 0, 0, 0.6208], ["Al", "1b", 0.5, 0.5, 0.7986]], "relaxed_in": "r²SCAN", "starting_structure": "a calculated one from the Alexandria database"}, "values": {"unscreened_plasma_energy_of_free_electrons_eV": 2.67, "least_unscreened_plasma_energy_over_polarisations_eV": 2.48, "polarisation_of_plasmon_and_onset": "along c", "lowest_plasmon_eV": 11.07, "interband_onset_eV": null, "reflectance_percent": {"450 nm": 51, "550 nm": 58, "633 nm": 65, "650 nm": 64}, "permittivity_at_633_nm": {"ε1": -9.2, "ε2": 12}, "interband_ε2": {"0.5 eV": 74, "0.75 eV": 48, "1 eV": 45, "1.25 eV": 25, "1.5 eV": 18, "2 eV": 11, "3 eV": 5.6, "5 eV": 3.5}, "plasmonic_quality_−ε1/ε2_at_633_nm": 0.76, "colour_CIELAB": {"L*": 81, "a*": 3, "b*": 10, "C*": 10}, "sunlight_absorbed_by_an_opaque_piece_percent": 38, "daylight_through_a_10_nm_film_percent": 43, "width_of_hyperbolic_range_eV": 0.0, "absorption_of_a_small_sphere_in_water_um2_per_um3": {"400 to 700 nm": 35, "700 to 1350 nm": 6.0}, "mean_interband_ε2_from_800_to_2500_nm": 39}, "ground_state": {"method": "r²SCAN", "program": "dft", "energy_above_hull_meV_per_atom": 95, "magnetic_order": "none"}, "notes_on_the_results": {"notes": ["The free electrons' plasma energy is 2.67 eV (2.5 across c and 3.0 along c). The plasmon is given for light polarised along c, where the crystal conducts best. That polarisation's ε₁ first rises through zero at 0.30 eV, but with an ε₂ of 111 that is too damped to count as a plasmon. The lowest zero that is sharp, or has little loss, is the plasmon at 11.07 eV.", "Up to 8 eV, the mean ε₂ of the transitions between bands has local peaks of 75 at 0.5 eV, 7.1 at 3.4 eV and 5.7 at 6.1 eV. For light polarised along c, the ε₂ of the transitions between bands is already over 1 at 0.3 eV, the lowest energy that is looked at, so no onset is given. A clear window, in which it stays under 1 just above the plasmon, is looked for only where the plasmon lies under 5 eV.", "At 633 nm, depending on the polarisation, it reflects 66% across c and 63% along c, a contrast of 3 points.", "The absorption of a small sphere of it in water has no strong, clear peak between 0.5 and 5 eV, but rises to 107 μm² per μm³ by 5 eV. The sphere's plasmon needs ε₁ near −3.5 and a small ε₂.", "From 5.24 eV to 5.84 eV, ε₁ is negative for one polarisation and positive for another, and that is the widest of several such stretches. But to count as hyperbolic it has to be larger in size than ε₂ in both, and no such range is 0.05 eV wide. Within that stretch it comes nearest at 5.59 eV, where ε is −0.56 + 2.7i across c and 0.70 + 3.2i along c."]}, "run_times": {"this_property": ["r²SCAN single point with independent-particle optics (4 atoms, 432 k-points, 69 bands, k·p interpolation between the k-points): 46 s on 4 vCPUs (Intel Xeon)."]}}